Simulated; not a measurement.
{"property": "how strain changes a point defect's energies", "host": "fcc Rh", "formula": "Rh", "defect": "Sn on a site of Rh", "symbol": "Sn_Rh", "method": "Plane-wave PAW DFT in our DFT code, in a supercell of 108 sites with 6×6×6 k-points, Methfessel–Paxton smearing of 0.2 eV and the defect's own symmetry, at 0 K and without vibrations, dispersion or spin–orbit coupling. It started on that site and was rattled and relaxed, and no other site was searched. PBEsol relaxed the atoms to 0.005 eV/Å without strain, and to 0.01 at each strain of the series. r²SCAN and RPBE each moved the atoms again, without strain. Each method has its own lattice and elastic constants, and its cutoff's middle is 390 eV in PBEsol, 450 eV in r²SCAN and 390 eV in RPBE. Each relaxed cell was searched for lower electronic states of that symmetry. A strained one starts from the unstrained structure and magnetic order, so another form may come lower under strain. Dipoles come from the stress less the perfect supercell's, averaged over the defect's own symmetry.", "known_error": "On about 4×4×4 k-points the main method (PBEsol, or RPBE in Fe, Co and Ni) missed 63 measured volumes of solutes and vacancies in elemental metals by just over 25% of their mean size on average, with every clear sign right, which narrowly fails a mark that was set beforehand. It was worst in iron and for both vacancies that were checked, whose contractions came out about twice the measured ones. No compound was checked. The series' departures from straight lines depend on the k-mesh, and are unsure.", "definitions": "Strain and stress are positive in tension. The conventional cell's a lies along x and its b in the plane of x and y, and tensors are listed as xx, yy, zz, yz, xz and xy. The elastic dipole is minus the formation energy's slope in the strain, with the atoms' chemical potentials fixed. The relaxation volume is that energy's slope in the pressure, where 1 Å³ is 6.24 meV/GPa. It's the crystal's change of volume at a fixed number of sites. An atom's listed neighbours are only its nearest, and may leave out bonds that are over about a tenth longer. Under biaxial strain the crystal is a film on the named plane with a free face, and under uniaxial stress a bar along the named direction with free sides, both by linear elasticity.", "notes": [], "host_crystal": {"space_group": "Fm-3m", "a_b_c_Å": {"PBEsol": [3.78, 3.78, 3.78], "r²SCAN": [3.8, 3.8, 3.8], "RPBE": [3.853, 3.853, 3.853]}, "volume_per_atom_Å3": {"PBEsol": 13.5, "r²SCAN": 13.72, "RPBE": 14.3}, "bulk_modulus_GPa": {"PBEsol": 296, "r²SCAN": 282, "RPBE": 239}, "elastic_constants_in_PBEsol_GPa": {"C11": 473, "C12": 208, "C44": 214}}, "structure_in_PBEsol": {"point_group_within_0.04_Å": "m-3m", "in_words": "One Sn has 12 Rh at 2.72 Å, and lies on a site of Rh, which in the perfect crystal has 12 neighbours at a mean 2.67 Å.", "nearest_atoms_Å": ["Sn 0.00 0.00 0.00", "Rh 1.92 1.92 0.00", "Rh 1.92 0.00 1.92", "Rh 1.92 0.00 -1.92", "Rh -1.92 1.92 0.00", "Rh -1.92 -1.92 0.00", "Rh 0.00 -1.92 -1.92", "Rh -1.92 0.00 1.92", "Rh 0.00 1.92 1.92", "Rh 0.00 -1.92 1.92", "Rh 1.92 -1.92 0.00", "Rh -1.92 0.00 -1.92", "Rh 0.00 1.92 -1.92"]}, "Bader_charges_and_volumes_in_PBEsol": "Sn +0.88 e and 13.2 Å³", "elastic_dipole_eV": {"PBEsol": [10.0, 10.0, 10.0, 0.0, 0.0, 0.0], "r²SCAN": [9.6, 9.6, 9.6, 0.0, 0.0, 0.0], "RPBE": [8.7, 8.7, 8.7, 0.0, 0.0, 0.0]}, "relaxation_volume_Å3": {"PBEsol": 5.4, "r²SCAN": 5.4, "RPBE": 5.9}, "slopes_of_the_formation_energy": {"meV_per_%_of_biaxial_strain": {"(1 1 1)": {"PBEsol": -146, "r²SCAN": -139, "RPBE": -130}}, "meV_per_%_of_strain_under_uniaxial_stress": {"[1 0 0]": {"PBEsol": -39, "r²SCAN": -37, "RPBE": -35}}}, "agreement_of_the_methods": "Each of the defect's volumes and slopes has 3 methods. Of the 3 that aren't close to zero, they agree on every sign, and their range is a median 9% of the largest size. With PBEsol in VASP at 600 eV, on the same lattice, elastic constants and k-points, the relaxation volume of the defect is 6.0 Å³ against 5.4, which differs by 4% of the host's volume per atom. Its dipole's components change by up to 1.1 eV and its principal values by 1.1, of at most 10.0.", "series_in_PBEsol": {"hydrostatic_pressure": {"volume_change_%": [-1.5, 0.0, 1.5], "pressure_GPa": [4.63, 0.0, -4.26], "defect": {"change_in_formation_energy_meV": [151, 0, -147], "mean_distance_from_Sn_to_its_12_nearest_Rh_Å": [2.702, 2.717, 2.732]}}, "biaxial_strain_on_(1 1 1)": {"strain_%": [-2.0, -1.0, 0.0, 1.0, 2.0], "stress_GPa": [-14.8, -6.96, 0.0, 6.14, 11.53], "volume_change_per_unit_strain": 1.47, "defect": {"change_in_formation_energy_meV": [292, 146, 0, -147, -296], "mean_distance_from_Sn_to_its_12_nearest_Rh_Å": [2.688, 2.703, 2.717, 2.733, 2.749]}}, "uniaxial_stress_along_[1 0 0]": {"strain_%": [-1.0, 0.0, 1.0], "stress_GPa": [-3.49, 0.0, 3.43], "volume_change_per_unit_strain": 0.39, "defect": {"change_in_formation_energy_meV": [37, 0, -40], "mean_distance_from_Sn_to_its_12_nearest_Rh_Å": [2.713, 2.717, 2.721]}}}, "run_times": ["PBEsol relaxation, in our DFT code (108 atoms): 58 s on 32 vCPUs (AMD EPYC).", "PBEsol relaxation and search for lower states of the perfect supercell, in our DFT code (108 atoms): 90 s on 32 vCPUs (AMD EPYC).", "PBEsol relaxation and search for lower states, in our DFT code (108 atoms): 327 s on 32 vCPUs (AMD EPYC).", "PBEsol relaxations and searches for lower states under strain of the perfect supercell, in our DFT code, 3 runs (108 atoms): 235 to 547 s each on 32 vCPUs (AMD EPYC).", "PBEsol relaxations and searches for lower states under strain, in our DFT code, 3 runs (108 atoms): 627 to 1,314 s each on 32 vCPUs (AMD EPYC).", "r²SCAN relaxation and search for lower states of the perfect supercell, in our DFT code (108 atoms): 166 s on 32 vCPUs (AMD EPYC).", "r²SCAN relaxation and search for lower states, in our DFT code (108 atoms): 632 s on 32 vCPUs (AMD EPYC).", "RPBE relaxation and search for lower states of the perfect supercell, in our DFT code (108 atoms): 82 s on 32 vCPUs (AMD EPYC).", "RPBE relaxation and search for lower states, in our DFT code (108 atoms): 367 s on 32 vCPUs (AMD EPYC)."]}